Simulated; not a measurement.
{"formula": "Co2B", "space_group": "I4/mcm", "property": "core-level shift in X-ray photoemission", "of": {"line": "B 1s", "reference": "ZrB₂, in space group 191"}, "method": {"name": "r²SCAN without spin–orbit coupling, with a core electron lifted to the Fermi level on one atom in a supercell of 48 atoms, and the valence electrons relaxed (ΔSCF). Our own script subtracts the reference crystal's result", "program": "VASP 6.6.1", "known_error": "Our only tests on magnets were ten lines of Fe, Co, Ni, NiO, Co₃Sn₂S₂, CuBi₂O₄ and VN (to which r²SCAN gives moments), of which divalent Cu's lay 1.5 eV below the measured one, and the others from 0.7 below to 0.4 above, while in ionic oxides without moments most lines were about 1 eV too high."}, "notes": ["The spins were started in the crystal's ferromagnetic order. The reference, ZrB₂, is calculated with no moments allowed, so any shift includes what the moments themselves do.", "A positive shift is a higher binding energy than the reference's. The initial-state part is from the level's depth in the ground state, and the screening part is positive where the hole is screened less well than in the reference. Satellites, vibrations and surfaces are left out.", "The level's depth is from the crystal's own cell, and the screening part from two runs of the supercell with the same settings, with the hole and without. There the hole's atom is a species of its own, and the others may have softer PAW files.", "The reference was calculated at its measured structure.", "The remaining notes are on the crystal's structure and ground state.", "r²SCAN puts the magnetic metals Cr, Fe and Co too low in energy beside many of their compounds, so one that has been made can seem unstable, most of all where that element is among its competing phases.", "r²SCAN can give a metal moments that are too large, or that the real one lacks, and can choose the wrong order."], "structure": {"cell": {"a": 4.92, "c": 4.26}, "sites": [["Co", "8h", 0.1689, 0.6689, 0], ["B", "4a", 0, 0, 0.25]], "relaxed_in": "r²SCAN", "starting_structure": "a measured one from the Crystallography Open Database"}, "values": {"binding_energy_from_the_fermi_level_eV": 188.28, "binding_energy_shift_eV": 0.38, "initial_state_part_eV": 0.64, "screening_part_eV": -0.26, "counted_from": "the Fermi level", "reference_counted_from": "the Fermi level"}, "ground_state": {"method": "r²SCAN", "program": "our DFT code", "energy_above_hull_meV_per_atom": 9, "magnetic_order": "ferromagnetic"}, "run_times": {"this_property": ["VASP, r²SCAN ground state with its core levels, 2 runs: 29 s (3 atoms, 8,379 k-points) and 1.8 min (6 atoms, 12×12×12 k-mesh, spin-polarised) on 16 vCPUs (AMD EPYC).", "VASP, r²SCAN ΔSCF core-level binding energy from a ground state and a core-hole run, 2 runs: 9.1 min (48 atoms, 4×4×4 k-mesh, spin-polarised) and 12 min (81 atoms, 48 k-points) on 16 vCPUs (AMD EPYC).", "Together these used 6.3 vCPU-hours.", "Its runs, timed or not, include those on its reference."]}}